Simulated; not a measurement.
{"material": "amorphous SiO₂/largely crystalline HfO₂ with an oxide layer of 75% Sn and 25% Mg", "family": "dipole layers between amorphous silica and largely crystalline hafnia", "design": {"dopant": "Sn", "codopant": "Mg", "share": 25}, "added_cations_1e14_per_cm2": {"Mg": 1.81, "Sn": 5.44}, "method": "Learned potentials made this structure. NEP89 quenched the two films, and PET-MAD relaxed them, and then, with every mass set to 25 u, melted the middle of the stack at 5000 K, held it at 3200 K for 4.5 ps, cooled it to 1400 K in 9 ps and then to 100 K, and relaxed it. r²SCAN at 500 eV (PAW, Γ point, dipole correction) then relaxed it for up to 12 steps, towards 0.12 eV/Å. Atoms tagged 0 stayed where the potentials put them, and those tagged 2 moved as one body. The undoped stacks' and crystalline oxides' values were calculated beforehand in the DFT code, with the same PAW files. A threshold shift is the vacuum step of a blank, which is the same stack with a layer of HfO₂, less this stack's.", "check_against_measurements": "This method missed its check: for six elements, differences between mean shifts were 0.32 V off, where 0.25 was allowed and predicting no change gives 0.44. That supports a large change's direction, and not its size. The other quantities are unchecked. No measured shift was compared for Sn.", "limits": "There is no silicon channel, gate metal or fixed charge, and the layer was put at the interface by hand. The potentials have no explicit long-range electrostatics. PET-MAD's energies favour large dipoles more than r²SCAN's do, so it probably exaggerates differences between layers. The slab's free faces can set its gap. The melt's height is fixed by an assumed volume for each oxide, which the added thickness mostly repeats.", "note": "This is one small glass. Its step scatters from glass to glass by 0.6 to 1.2 V, depending on the layer, so only the mean of many is a prediction. A state's shares are as the DFT code divides it among the atoms, and another division would give other shares.", "zero_of_the_shifts": "The blank only adds HfO₂ to HfO₂, which should shift nothing, yet its vacuum step lies 0.26 ± 0.05 V from that of the stack with no layer, for an unknown cause. So the zero of these shifts is unsure by about that much, and those from the blank were mostly more negative than the measured ones. This layer's mean shift is negative from the blank and positive from the stack with no layer, so the calculation doesn't show which way it moves a threshold.", "threshold_shift_of_all_cells_V": {"mean": -0.098, "standard_error": 0.077, "cells": 116, "mean_from_the_stack_with_no_layer": 0.179}, "r2SCAN": {"vacuum_step_hafnia_less_silica_eV": -0.603, "slab_gap_eV": 2.585, "highest_filled_state_shares": {"Si": 0.0, "O": 0.95, "Hf": 0.04, "Sn": 0.0, "Mg": 0.0}, "lowest_empty_state_shares": {"Si": 0.03, "O": 0.58, "Hf": 0.03, "Sn": 0.35, "Mg": 0.01}, "threshold_shift_V": -0.925, "largest_force_left_eV_per_angstrom": 0.044, "dopants": {"Mg": {"effective_coordination_number": 4.43, "oxygen_bond_angstrom": 2.018, "share_of_its_oxygens_on_Si": 0.11, "share_of_its_oxygens_on_Hf": 0.89}, "Sn": {"effective_coordination_number": 4.72, "oxygen_bond_angstrom": 2.015, "share_of_its_oxygens_on_Si": 0.48, "share_of_its_oxygens_on_Hf": 0.48}}, "Si_O_Si_bridges": 41, "oxygens_on_one_Si": 14, "O_O_bonds": 0}, "structure_from_the_learned_potentials": {"cell_angstrom": [10.5, 10.5, 29.0], "elements": "Si O O O O O O O O O Si O Si O O Si Si Si O O O O Si O O O O O Si O O Si O O O Si Si O O O O O O O O Si O Si O O Si Si Si O Si Si Si Si O O Si O O Si O O O Si O O Si O O O Hf Hf Hf O O Hf Hf O O O O Hf O O O Hf O O Hf O O O Hf O O Hf Hf Hf O Hf O O O O Hf O Hf O O O Hf Hf O O O O Hf O Hf O Hf O O O O Hf O O O O O O O Hf O O O O Hf Hf O O Sn O O O Mg O O O Sn O Sn O Mg O Sn O Sn Sn O O", "tags": "1011111110001011000010010010010011111100010010001011111110001100110001112112111111112222111212121212212112212222211121222121221212221121112112221111111111111111111111", "positions_angstrom": [[6.608, 4.016, 11.607], [1.604, 3.578, 8.591], [9.03, 1.546, 9.674], [0.245, 2.908, 10.982], [6.857, 4.928, 12.931], [8.163, 9.646, 9.787], [5.129, 9.737, 12.881], [6.086, 4.833, 10.277], [5.121, 8.82, 10.536], [5.848, 6.997, 8.953], [1.526, 3.075, 7.058], [8.261, 9.441, 5.326], [9.238, 2.211, 11.135], [1.726, 1.472, 6.992], [9.72, 6.11, 13.242], [1.847, 8.304, 15.076], [8.939, 3.014, 5.973], [4.393, 4.19, 7.0], [9.164, 0.213, 7.449], [5.529, 4.785, 5.941], [4.493, 0.867, 10.481], [5.599, 0.946, 6.155], [9.341, 0.075, 5.832], [9.47, 8.15, 11.843], [7.541, 5.536, 7.511], [2.897, 3.779, 6.394], [5.41, 2.929, 11.83], [0.413, 10.182, 5.57], [8.28, 0.438, 8.77], [1.003, 8.056, 13.711], [4.138, 5.215, 8.232], [7.196, 8.347, 5.959], [2.938, 2.946, 10.567], [6.571, 7.626, 12.338], [0.133, 9.012, 9.859], [0.179, 7.254, 12.582], [1.371, 9.885, 9.357], [6.346, 2.924, 15.925], [1.435, 9.415, 7.81], [3.192, 10.084, 5.922], [8.231, 4.339, 5.269], [9.214, 1.119, 12.369], [5.116, 2.912, 7.695], [6.744, 0.899, 8.485], [8.534, 7.07, 9.626], [7.1, 5.345, 5.951], [7.702, 2.66, 6.996], [7.386, 6.855, 8.455], [2.74, 9.428, 10.06], [7.171, 6.848, 5.271], [1.489, 2.601, 9.925], [4.948, 5.748, 9.528], [4.068, 2.115, 11.403], [8.041, 3.288, 11.312], [4.257, 9.939, 9.763], [9.168, 8.46, 10.246], [5.141, 8.337, 12.085], [1.708, 10.411, 6.554], [7.702, 8.119, 7.488], [9.097, 1.572, 5.181], [4.752, 2.718, 15.767], [2.713, 4.917, 12.759], [4.488, 10.1, 8.151], [6.295, 1.896, 7.293], [0.874, 9.241, 15.99], [3.26, 1.77, 12.773], [5.653, 8.899, 5.976], [4.717, 10.113, 6.542], [10.487, 3.394, 6.483], [1.301, 1.002, 9.593], [2.899, 6.258, 11.887], [3.721, 6.05, 10.513], [4.671, 6.021, 23.819], [8.922, 6.03, 20.114], [3.194, 5.197, 16.312], [6.11, 9.524, 22.292], [0.137, 2.937, 16.29], [9.22, 7.639, 17.834], [5.152, 5.723, 16.534], [7.804, 0.542, 19.505], [10.055, 6.018, 18.521], [4.137, 0.572, 19.563], [3.213, 5.338, 18.337], [6.289, 6.005, 20.183], [2.23, 6.023, 23.768], [0.86, 2.524, 22.287], [9.922, 9.523, 23.819], [4.995, 0.774, 22.001], [1.125, 6.129, 19.966], [4.968, 2.401, 18.827], [8.927, 9.51, 20.042], [10.244, 7.774, 22.004], [4.946, 9.592, 18.372], [4.996, 7.772, 22.006], [4.195, 1.23, 15.419], [10.246, 4.274, 22.003], [5.138, 6.217, 18.544], [2.23, 2.524, 23.76], [1.227, 1.548, 17.571], [8.776, 4.272, 23.396], [6.113, 2.523, 22.297], [7.653, 4.114, 19.697], [9.922, 6.023, 23.819], [7.892, 7.882, 19.786], [2.412, 6.936, 15.743], [4.996, 4.272, 22.005], [2.271, 0.771, 21.805], [8.109, 10.155, 17.577], [0.861, 6.024, 22.293], [2.23, 9.527, 23.766], [3.523, 4.271, 23.393], [7.481, 2.526, 23.775], [7.524, 4.269, 21.812], [6.353, 2.515, 20.263], [1.881, 4.166, 19.618], [7.258, 4.731, 16.368], [7.523, 0.779, 21.812], [0.913, 2.473, 20.176], [7.522, 7.773, 21.811], [4.671, 9.522, 23.816], [3.524, 0.772, 23.391], [8.532, 2.396, 19.023], [6.11, 6.022, 22.295], [8.361, 5.038, 17.972], [3.525, 7.772, 23.394], [7.48, 9.527, 23.766], [6.329, 9.489, 20.033], [2.273, 4.275, 21.806], [3.073, 9.431, 14.857], [8.775, 7.773, 23.395], [9.924, 2.522, 23.816], [10.244, 0.773, 22.001], [6.622, 7.65, 18.127], [3.332, 2.886, 19.752], [4.671, 2.521, 23.819], [8.485, 8.843, 14.595], [1.364, 9.595, 20.075], [2.118, 0.823, 19.518], [7.481, 6.024, 23.768], [6.082, 0.935, 17.992], [6.089, 4.187, 18.353], [2.273, 7.773, 21.81], [0.86, 9.523, 22.291], [8.776, 0.773, 23.395], [4.118, 3.846, 14.776], [3.092, 10.117, 17.656], [8.704, 0.3, 14.098], [4.04, 7.856, 19.012], [3.946, 3.083, 17.122], [0.59, 4.315, 17.95], [2.27, 7.876, 19.862], [8.979, 3.96, 15.783], [7.544, 6.569, 15.431], [9.339, 1.364, 15.639], [2.426, 3.243, 13.793], [3.855, 7.42, 12.584], [7.824, 6.622, 13.427], [6.85, 0.597, 14.736], [7.493, 1.294, 16.544], [1.549, 4.211, 15.395], [2.06, 0.358, 16.138], [1.355, 6.757, 11.572], [7.786, 8.453, 16.532], [5.082, 10.072, 14.755], [1.359, 1.8, 14.844], [5.691, 9.094, 16.353]]}, "structure_after_r2SCAN": {"cell_angstrom": [10.5, 10.5, 29.0], "elements": "Si O O O O O O O O O Si O Si O O Si Si Si O O O O Si O O O O O Si O O Si O O O Si Si O O O O O O O O Si O Si O O Si Si Si O Si Si Si Si O O Si O O Si O O O Si O O Si O O O Hf Hf Hf O O Hf Hf O O O O Hf O O O Hf O O Hf O O O Hf O O Hf Hf Hf O Hf O O O O Hf O Hf O O O Hf Hf O O O O Hf O Hf O Hf O O O O Hf O O O O O O O Hf O O O O Hf Hf O O Sn O O O Mg O O O Sn O Sn O Mg O Sn O Sn Sn O O", "tags": "1011111110001011000010010010010011111100010010001011111110001100110001112112111111112222111212121212212112212222211121222121221212221121112112221111111111111111111111", "positions_angstrom": [[6.6, 4.079, 11.591], [1.604, 3.578, 8.591], [9.016, 1.578, 9.643], [0.238, 2.982, 10.926], [6.897, 4.992, 12.904], [8.143, 9.653, 9.765], [5.084, 9.831, 12.882], [5.976, 4.907, 10.33], [5.128, 8.865, 10.543], [5.848, 6.997, 8.953], [1.526, 3.075, 7.058], [8.261, 9.441, 5.326], [9.222, 2.32, 11.064], [1.726, 1.472, 6.992], [9.744, 6.325, 13.348], [1.706, 8.744, 15.008], [8.939, 3.014, 5.973], [4.393, 4.19, 7.0], [9.164, 0.213, 7.449], [5.529, 4.785, 5.941], [4.479, 0.897, 10.494], [5.599, 0.946, 6.155], [9.341, 0.075, 5.832], [9.365, 8.224, 11.826], [7.541, 5.536, 7.511], [2.897, 3.779, 6.394], [5.457, 2.939, 11.814], [0.413, 10.182, 5.57], [8.28, 0.438, 8.77], [0.903, 8.443, 13.63], [4.138, 5.215, 8.232], [7.196, 8.347, 5.959], [2.941, 2.945, 10.561], [6.546, 7.711, 12.338], [0.118, 9.026, 9.858], [0.138, 7.475, 12.604], [1.365, 9.894, 9.359], [6.221, 3.384, 15.856], [1.435, 9.415, 7.81], [3.192, 10.084, 5.922], [8.231, 4.339, 5.269], [9.191, 1.28, 12.322], [5.116, 2.912, 7.695], [6.744, 0.899, 8.485], [8.536, 7.071, 9.617], [7.1, 5.345, 5.951], [7.702, 2.66, 6.996], [7.386, 6.855, 8.455], [2.736, 9.452, 10.062], [7.171, 6.848, 5.271], [1.492, 2.61, 9.92], [4.888, 5.814, 9.525], [4.084, 2.155, 11.419], [8.038, 3.417, 11.196], [4.253, 9.969, 9.768], [9.146, 8.478, 10.222], [5.121, 8.427, 12.108], [1.708, 10.411, 6.554], [7.702, 8.119, 7.488], [9.097, 1.572, 5.181], [4.636, 3.171, 15.694], [2.603, 5.01, 12.526], [4.488, 10.1, 8.151], [6.295, 1.896, 7.293], [0.706, 9.68, 15.89], [3.309, 1.925, 12.832], [5.653, 8.899, 5.976], [4.717, 10.113, 6.542], [10.487, 3.394, 6.483], [1.282, 1.012, 9.598], [2.836, 6.422, 11.805], [3.623, 6.25, 10.406], [4.47, 6.622, 23.721], [8.767, 6.618, 20.013], [3.047, 5.628, 16.235], [5.909, 10.125, 22.195], [0.003, 3.449, 16.191], [9.114, 8.187, 17.723], [4.97, 6.212, 16.404], [7.64, 1.108, 19.422], [9.916, 6.567, 18.413], [3.967, 1.14, 19.442], [3.092, 5.846, 18.252], [6.094, 6.564, 20.081], [2.028, 6.624, 23.67], [0.658, 3.124, 22.19], [9.72, 10.123, 23.721], [4.794, 1.374, 21.904], [0.974, 6.711, 19.846], [4.806, 2.964, 18.753], [8.76, 10.081, 19.965], [10.043, 8.374, 21.907], [4.782, 10.158, 18.271], [4.795, 8.373, 21.908], [4.078, 1.669, 15.417], [10.044, 4.874, 21.905], [4.982, 6.768, 18.421], [2.028, 3.124, 23.663], [1.067, 2.066, 17.47], [8.574, 4.872, 23.298], [5.911, 3.123, 22.2], [7.505, 4.693, 19.621], [9.72, 6.623, 23.721], [7.736, 8.448, 19.705], [2.232, 7.376, 15.697], [4.794, 4.872, 21.907], [2.07, 1.371, 21.708], [7.925, 10.664, 17.492], [0.659, 6.624, 22.195], [2.028, 10.127, 23.668], [3.322, 4.871, 23.296], [7.279, 3.126, 23.677], [7.322, 4.869, 21.714], [6.172, 3.124, 20.174], [1.734, 4.739, 19.537], [7.111, 5.193, 16.337], [7.322, 1.379, 21.714], [0.73, 3.072, 20.066], [7.321, 8.373, 21.713], [4.469, 10.123, 23.719], [3.322, 1.372, 23.293], [8.381, 2.958, 18.982], [5.908, 6.622, 22.197], [8.262, 5.547, 17.895], [3.323, 8.372, 23.297], [7.279, 10.127, 23.668], [6.159, 10.043, 19.916], [2.072, 4.875, 21.709], [2.925, 9.873, 14.79], [8.573, 8.373, 23.297], [9.722, 3.122, 23.718], [10.043, 1.373, 21.903], [6.522, 8.114, 18.001], [3.164, 3.433, 19.68], [4.469, 3.121, 23.722], [8.433, 9.298, 14.617], [1.188, 10.189, 19.985], [1.94, 1.411, 19.445], [7.279, 6.624, 23.67], [5.937, 1.501, 17.927], [5.967, 4.74, 18.231], [2.071, 8.373, 21.713], [0.659, 10.124, 22.193], [8.574, 1.373, 23.298], [4.016, 4.246, 14.646], [2.89, 10.591, 17.6], [8.603, 0.697, 14.094], [3.91, 8.408, 18.919], [3.805, 3.596, 17.02], [0.492, 4.874, 17.8], [2.117, 8.478, 19.761], [8.828, 4.428, 15.715], [7.408, 6.964, 15.329], [9.192, 1.853, 15.569], [2.378, 3.475, 13.718], [3.832, 7.496, 12.569], [7.812, 6.704, 13.386], [6.702, 1.044, 14.586], [7.319, 1.76, 16.432], [1.468, 4.572, 15.251], [1.87, 0.793, 16.084], [1.304, 6.981, 11.591], [7.656, 8.948, 16.46], [4.921, 10.526, 14.648], [1.195, 2.154, 14.716], [5.544, 9.619, 16.283]]}, "run_times": ["melt and quench of 2 cells with the learned potential PET-MAD, 64 runs (166 atoms): 2,126 to 6,181 s each on 4 vCPUs (AMD EPYC, Intel Xeon).", "r²SCAN relaxation, 127 runs (166 atoms): 137 to 1,280 s each on 16 vCPUs (AMD EPYC, Intel Xeon).", "HSE06 single point, 4 runs (166 atoms): 487 to 764 s each on 16 vCPUs (AMD EPYC, Intel Xeon)."]}